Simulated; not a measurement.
{"series": "Loss of MeCp from M(MeCp)(allyl) as a radical, in the gas", "what_changes": "the central atom, M", "about": "These values are gathered from the members' own records, and the series may have further members that aren't given here. A pair of members is compared in the methods that have both. The methods disagree on it if two put it in opposite orders, each by more than any stated margin, and it's otherwise too close to tell if one is within that margin. Signs are counted likewise. A percentage is null where the mean size is within the margin. Agreement between methods doesn't show that they're right.", "quantities": [{"quantity": "the reaction's enthalpy at 298 K, in kJ/mol", "methods_and_checks": ["Single points, in Gaussian bases, on PBE0-D3(BJ) structures, with shared vibrational and spin–orbit terms. CCSD(T) is in a triple-zeta basis, with MP2's correction to quadruple zeta. A member may never have been made. The check that follows covers only the members that are marked as within it. On 30 measured transition metals' bond enthalpies (nearly all to F, Cl or methyl, and none of them to Zr or Hf), ωB97M-V is off by a mean of 18 kJ/mol (4.8%), and passes the marks that were set beforehand."], "members": [{"member": "Ni(MeCp)(allyl)", "note": "ωB97M-V's reaction energy is 81 kJ/mol below CCSD(T)'s 456 (both electronic), so the main value is unsure. CCSD(T) is unsure for Ni(MeCp)(allyl), whose T1 diagnostic is 0.046. CCSD(T) is unsure for Ni(allyl), whose T1 diagnostic is 0.048. Its own record has more doubts.", "ωB97M-V": 359.1, "PBE0-D3(BJ)": 356.6, "r²SCAN-D4": 398.7, "ωB97M(2)": 479.7, "CCSD(T)": 440.1}, {"member": "Pd(MeCp)(allyl)", "note": "ωB97M-V's reaction energy is 49 kJ/mol below CCSD(T)'s 355 (both electronic), so the main value is unsure.", "ωB97M-V": 292.5, "PBE0-D3(BJ)": 297.0, "r²SCAN-D4": 308.9, "ωB97M(2)": 340.7, "CCSD(T)": 341.0}], "agreement": {"margin": 4.0, "all methods": {"on_each_member's_sign": {"agree": 2, "disagree": 0}, "on_each_pair's_order": {"agree": 1, "disagree": 0}}, "PBE0-D3(BJ) against ωB97M-V": {"on_each_member's_sign": {"agree": 2, "disagree": 0}, "on_each_pair's_order": {"agree": 1, "disagree": 0}, "mean_difference": 1.0, "mean_absolute_difference_as_percent_of_the_mean_size": 1.1, "mean_absolute_difference_in_changes_between_members_as_percent_of_their_mean_size": 10.5}, "r²SCAN-D4 against ωB97M-V": {"on_each_member's_sign": {"agree": 2, "disagree": 0}, "on_each_pair's_order": {"agree": 1, "disagree": 0}, "mean_difference": 28.0, "mean_absolute_difference_as_percent_of_the_mean_size": 8.6, "mean_absolute_difference_in_changes_between_members_as_percent_of_their_mean_size": 34.8}, "ωB97M(2) against ωB97M-V": {"on_each_member's_sign": {"agree": 2, "disagree": 0}, "on_each_pair's_order": {"agree": 1, "disagree": 0}, "mean_difference": 84.4, "mean_absolute_difference_as_percent_of_the_mean_size": 25.9, "mean_absolute_difference_in_changes_between_members_as_percent_of_their_mean_size": 108.7}, "CCSD(T) against ωB97M-V": {"on_each_member's_sign": {"agree": 2, "disagree": 0}, "on_each_pair's_order": {"agree": 1, "disagree": 0}, "mean_difference": 64.8, "mean_absolute_difference_as_percent_of_the_mean_size": 19.9, "mean_absolute_difference_in_changes_between_members_as_percent_of_their_mean_size": 48.8}}}]}